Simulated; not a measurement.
{"property": "how strain changes a hop's barrier", "host": "quartz-type GeO2", "formula": "GeO2", "defect": "an interstitial Co", "symbol": "Co_i", "method": "Plane-wave PAW DFT, in a supercell of 126 sites with one k-point away from Γ, Gaussian smearing of 0.01 eV and no symmetry, at 0 K and without vibrations, dispersion or spin–orbit coupling. The starts are the lowest form and the highest saddle of the lowest path for long-range travel that a search with elastic bands had found in r²SCAN, without strain and with an older build. r²SCAN relaxed the atoms to 0.005 eV/Å without strain, and to 0.01 at each strain of the series. The saddle, to twice those forces, came from a minimum-mode search that tested its curvature and order once but not its ends, and was mostly followed by relaxations across that mode and our own Newton steps along it. HSE06 and PBEsol each moved the atoms again, without strain. Each method has its own lattice and elastic constants, and its cutoff's middle is 570 eV in r²SCAN, 510 eV in HSE06 and 510 eV in PBEsol. Each relaxed cell was searched for lower electronic states, with an open shell's net spin held. A strained one starts from the unstrained structure and magnetic order, so another form may come lower under strain. Dipoles come from the stress less the perfect supercell's, averaged over the defect's own symmetry. Charged formation energies have Kumagai and Oba's correction, with r²SCAN's static permittivity and its slope in the strain. Their dipoles take the band edge's own slope, in place of the program's estimated offset. A barrier is a plain difference of energies.", "known_error": "This kind missed its check against measurements. The main methods missed five measured migration volumes, all small, by 93% of their mean size on average. Only one was in a host with a gap, germanium, where r²SCAN has the right sign but over twice the size. No saddle's anisotropy was checked. A migration volume can depend on the supercell's size, mostly in oxides and Ge. In r²SCAN a larger supercell changed 13 of 77 migration volumes by over 10% and 0.5 Å³, with a median of 19% among those. Ten of them were among the 32 in oxides, and two among the five in Ge.", "definitions": "Strain and stress are positive in tension. The conventional cell's a lies along x and its b in the plane of x and y, and tensors are listed as xx, yy, zz, yz, xz and xy. The elastic dipole is minus the formation energy's slope in the strain, with the atoms' chemical potentials fixed. The relaxation volume is that energy's slope in the pressure, where 1 Å³ is 6.24 meV/GPa. It's the crystal's change of volume at a fixed number of sites. An atom's listed neighbours are only its nearest, and may leave out bonds that are over about a tenth longer. A charged defect's values depend on where its electrons go, and have the Fermi level tied to the valence band's top unless they name the conduction band. Where a strain splits either edge, dipoles and slopes take its mean. The barrier is the saddle's energy over the lowest form's, which needn't lie beside it, and leaves out the defect's formation. The migration dipole is the saddle's less the mean over the lowest form's orientations, and a positive migration volume means that pressure raises the barrier. Under biaxial strain the crystal is a film on the named plane with a free face, and under uniaxial stress a bar along the named direction with free sides, both by linear elasticity. Slopes are for the printed orientation under each equivalent plane or direction. The series takes at each sign the one that lowers the energy most, as if the defect could turn, and does so for the form and the saddle separately, so it gives the easiest copy of this hop, which needn't be enough for long-range travel. The barrier's slopes hold only while a strain splits the lowest form's orientations by less than kT.", "notes": ["Another form lay within 0.15 eV of the lowest, and could fall below it under strain.", "This charge needn't be the stable one at a given Fermi level.", "Without strain, one such path runs only along one line, or any equivalent one, and the search found none as low that spreads further.", "All the methods share a supercell and k-point that needn't have the host's symmetry. Where an unpaired electron has nearly equal orbitals to choose from, that can pick one or turn the dipole."], "host_crystal": {"space_group": "P3_121", "a_b_c_Å": {"r²SCAN": [4.987, 4.987, 5.675], "HSE06": [5.066, 5.066, 5.698], "PBEsol": [4.989, 4.989, 5.691]}, "volume_per_atom_Å3": {"r²SCAN": 13.58, "HSE06": 14.07, "PBEsol": 13.63}, "bulk_modulus_GPa": {"r²SCAN": 40, "HSE06": 37, "PBEsol": 36}, "elastic_constants_in_r²SCAN_GPa": {"C11": 62, "C12": 24, "C13": 25, "C33": 111, "C44": 34, "C66": 19}, "band_gap_eV": {"r²SCAN": 4.22, "HSE06": 5.51, "PBEsol": 3.38}, "gap_under_pressure_meV_per_GPa": {"r²SCAN": 41.7, "HSE06": 56.0, "PBEsol": 31.1}}, "lowest_form": {"charge": 2, "net_spin_μB": 3, "structure_in_r²SCAN": {"point_group_within_0.04_Å": "2", "in_words": "One Co lies between the sites, with 4 O at 1.97 to 1.99 Å. The host's other largest moves are Ge by 0.34 Å. The largest moments, in μB, are 2.66 on Co.", "nearest_atoms_Å": ["Co 0.00 0.00 0.00", "O 1.49 -1.17 0.54", "O 1.49 1.16 -0.57", "O -1.51 0.50 1.19", "O -1.50 -0.49 -1.21", "Ge 2.75 0.00 -0.02"]}, "Bader_charges_and_volumes_in_r²SCAN": "Co +1.37 e and 11.6 Å³; the perfect host's Ge +2.56 e and 7.6 Å³; the perfect host's O -1.28 e and 16.6 Å³", "elastic_dipole_eV": {"r²SCAN": [2.8, 0.5, 2.9, 0.4, 0.0, 0.0], "HSE06": [2.4, 0.6, 1.9, 0.2, 0.0, 0.1], "PBEsol": [2.4, 0.7, 2.9, 0.4, 0.0, 0.1]}, "relaxation_volume_Å3": {"r²SCAN": 7.5, "HSE06": 6.7, "PBEsol": 7.8}, "relaxation_volume_with_the_Fermi_level_at_the_conduction_band_Å3": {"r²SCAN": 20.9, "HSE06": 24.6, "PBEsol": 17.8}}, "saddle": {"charge": 2, "net_spin_μB": 3, "structure_in_r²SCAN": {"point_group_within_0.04_Å": "1", "in_words": "One Co lies between the sites, with 2 O at 1.97 Å and 2 O at 2.21 to 2.25 Å. The host's other largest moves are O by 0.50 Å, O by 0.47 Å, Ge by 0.35 Å and Ge by 0.35 Å. The largest moments, in μB, are 2.69 on Co.", "nearest_atoms_Å": ["Co 0.00 0.00 0.00", "O -1.81 0.62 0.46", "O 1.45 -1.27 -0.42", "O 1.31 1.14 -1.36", "O 0.34 1.71 1.43", "O -1.40 -0.38 -1.92", "O 0.40 -1.44 1.97", "Ge 2.61 -0.03 -1.01", "Ge -1.31 2.24 1.06"]}, "Bader_charges_and_volumes_in_r²SCAN": "Co +1.40 e and 11.0 Å³", "elastic_dipole_eV": {"r²SCAN": [3.1, 0.0, 0.3, 1.0, -1.8, -2.5], "HSE06": [2.6, -0.1, -0.8, 0.7, -1.4, -2.1], "PBEsol": [2.6, 0.1, 0.3, 0.9, -1.5, -2.2]}, "relaxation_volume_Å3": {"r²SCAN": 5.4, "HSE06": 3.8, "PBEsol": 5.2}, "relaxation_volume_with_the_Fermi_level_at_the_conduction_band_Å3": {"r²SCAN": 18.7, "HSE06": 21.8, "PBEsol": 15.2}}, "hop": {"largest_moves_between_its_ends": "Co by (0.2, -0.1, 1.9) Å", "barrier_eV": {"r²SCAN": 0.22, "HSE06": 0.23, "PBEsol": 0.27}, "migration_dipole_eV": {"r²SCAN": [1.5, -1.7, -2.6, 1.0, -1.8, -2.5], "HSE06": [1.2, -1.5, -2.7, 0.7, -1.4, -2.1], "PBEsol": [1.1, -1.4, -2.6, 0.9, -1.5, -2.2]}, "migration_volume_Å3": {"r²SCAN": -2.2, "HSE06": -2.8, "PBEsol": -2.6}, "slopes_of_the_barrier": {"meV_per_%_of_biaxial_strain": {"(0 0 1)": {"r²SCAN": -9, "HSE06": -9, "PBEsol": -8}}, "meV_per_%_of_strain_under_uniaxial_stress": {"[1 0 0]": {"r²SCAN": -24, "HSE06": -21, "PBEsol": -20}, "[1 1 0]": {"r²SCAN": 36, "HSE06": 29, "PBEsol": 31}, "[0 1 0]": {"r²SCAN": -21, "HSE06": -18, "PBEsol": -20}}}, "classical_rates_with_an_assumed_prefactor_of_1e13_per_s": {"at_400_°C": {"log10_of_hops_per_s": {"r²SCAN": 11.4, "HSE06": 11.3, "PBEsol": 11.0}, "factor_at_1_GPa_of_pressure": {"r²SCAN": 1.3, "HSE06": 1.4, "PBEsol": 1.3}, "range_of_the_methods_in_decades": 0.4}}}, "agreement_of_the_methods": "Each of the defect's volumes and slopes has 3 methods. Of the 9 that aren't close to zero, they agree on every sign, and their range is a median 19% of the largest size.", "series_in_r²SCAN": {"hydrostatic_pressure": {"volume_change_%": [-1.5, 0.0, 1.5], "pressure_GPa": [0.62, 0.0, -0.58], "lowest_form": {"mean_distance_from_Co_to_its_4_nearest_O_Å": [1.978, 1.98, 1.982]}, "saddle": {"mean_distance_from_Co_to_its_2_nearest_O_Å": [1.963, 1.966, 1.967]}, "barrier_eV": [0.21, 0.218, 0.227]}, "biaxial_strain_on_(0 0 1)": {"strain_%": [-2.0, -1.0, 0.0, 1.0, 2.0], "stress_GPa": [-1.6, -0.77, 0.0, 0.72, 1.4], "volume_change_per_unit_strain": 1.54, "lowest_form": {"mean_distance_from_Co_to_its_4_nearest_O_Å": [1.975, 1.978, 1.98, 1.982, 1.984]}, "saddle": {"mean_distance_from_Co_to_its_2_nearest_O_Å": [1.955, 1.961, 1.966, 1.97, 1.974]}, "barrier_eV": [0.235, 0.227, 0.218, 0.209, 0.199]}, "uniaxial_stress_along_[1 0 0]_unless_another_is_named": {"strain_%": [-1.0, 0.0, 1.0], "stress_GPa": [-0.51, 0.0, 0.51], "volume_change_per_unit_strain": 0.52, "lowest_form": {"direction": ["[1 1 0]", null, "[1 0 0]"], "mean_distance_from_Co_to_its_4_nearest_O_Å": [1.981, 1.98, 1.984]}, "saddle": {"direction": ["[1 1 0]", null, "[1 0 0]"], "mean_distance_from_Co_to_its_2_nearest_O_Å": [1.969, 1.966, 1.97]}, "barrier_eV": [0.19, 0.218, 0.209]}}, "run_times": ["r²SCAN relaxation and search for lower states of the perfect supercell, in the DFT code (126 atoms): 163 s on 8 vCPUs (AMD EPYC).", "r²SCAN relaxation and search for lower states, in the DFT code (127 atoms): 346 s on 8 vCPUs (AMD EPYC 9755).", "r²SCAN relaxations and searches for lower states under strain of the perfect supercell, in the DFT code, 4 runs (126 atoms): 293 to 510 s each on 8 vCPUs (AMD EPYC).", "r²SCAN relaxations and searches for lower states under strain, in the DFT code (127 atoms): 3,057 s on 8 vCPUs (AMD EPYC 9755).", "r²SCAN saddle search and search for lower states, in the DFT code (127 atoms): 2,536 s on 8 vCPUs (AMD EPYC 9755).", "r²SCAN saddle searches and searches for lower states under strain, in the DFT code (127 atoms): 2,376 s on 8 vCPUs (AMD EPYC 9755).", "HSE06 relaxation and search for lower states of the perfect supercell, in the DFT code (126 atoms): 28 s on one H200.", "HSE06 relaxation and search for lower states, in the DFT code (127 atoms): 35 s on one H100.", "HSE06 saddle search and search for lower states, in the DFT code (127 atoms): 44 s on one H100.", "PBEsol relaxation and search for lower states of the perfect supercell, in the DFT code (126 atoms): 83 s on 8 vCPUs (AMD EPYC).", "PBEsol relaxation and search for lower states, in the DFT code (127 atoms): 162 s on 8 vCPUs (AMD EPYC 9755).", "PBEsol saddle search and search for lower states, in the DFT code (127 atoms): 238 s on 8 vCPUs (AMD EPYC 9755)."]}